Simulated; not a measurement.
{"formula": "K3Ce2DySe6", "space_group": "C2/m", "property": "electric field gradients and quadrupole couplings", "method": {"name": "r²SCAN+rVV10", "program": "our DFT code", "known_error": "In our tests on 74 crystals, none a known magnet or with a U, 83 quadrupole couplings lay typically 10% from the measured ones, but small ones can be far off, and in four salts with nearly degenerate d orbitals Fe's Mössbauer splittings were mostly 1.6 to 3 times too large."}, "notes": ["The gradients are for atoms at rest. Vzz is the tensor's principal value of largest size. A coupling is the size of eQVzz/h, for the isotope's tabulated quadrupole moment Q (Stone, IAEA, INDC(NDS)-0833, 2021). A site's number counts its element's sites in the structure's order.", "Spin–orbit coupling is left out, which can move the gradients at and beside Ce. In our tests it moved some heavy elements' by next to nothing, and Bi's in Bi₂Se₃ by over half.", "The gradients are those of the magnetic state, whose order, uneven filling of the orbitals or slight distortion can give a site a gradient or an asymmetry that the structure's symmetry forbids. Where it makes a site's atoms differ, the largest is given. An NQR line leaves out the hyperfine field of that order, which would split it.", "Any hyperfine field from the 4f moments of Dy is left out.", "The remaining notes are on the crystal's structure and ground state.", "Dy is calculated as trivalent, with its 4f electrons held in the core, so their moment and levels are left out. Its PAW file is pslibrary's, regenerated with an added f projector that was set by agreement with VASP.", "r²SCAN leaves the 4f electron of trivalent Ce at the Fermi level, which can make an insulator a metal. A partly filled 4f shell has several states in r²SCAN, and a calculation can end in one that is up to 0.1 eV per atom above the lowest.", "r²SCAN+rVV10 can choose the wrong magnetic order, or give one to a crystal that really has none."], "caution": "The crystal's structure or ground state is in some doubt; see the notes after the results.", "values": {"sites": {"K1": {"Vzz_1e21_V_per_m2": -1.27, "asymmetry": 0.26, "Vzz_axis": "at 43° to its shortest bond (to Se)", "isotope": "39K", "quadrupole_coupling_size_MHz": 1.85, "highest_NQR_line_MHz": 0.937}, "K2": {"Vzz_1e21_V_per_m2": -1.19, "asymmetry": 0.06, "Vzz_axis": "at 41° to its shortest bond (to Se)", "isotope": "39K", "quadrupole_coupling_size_MHz": 1.73, "highest_NQR_line_MHz": 0.867}, "Ce": {"Vzz_1e21_V_per_m2": null}, "Dy": {"Vzz_1e21_V_per_m2": null}, "Se1": {"Vzz_1e21_V_per_m2": 1.92, "asymmetry": 0.32}, "Se2": {"Vzz_1e21_V_per_m2": 1.89, "asymmetry": 0.35}}}, "structure": {"cell": {"a": 7.449, "b": 12.902, "c": 7.942, "beta": 108.24}, "sites": [["K", "2a", 0, 0, 0], ["K", "4g", 0, 0.3316, 0], ["Ce", "4h", 0, 0.1665, 0.5], ["Dy", "2d", 0, 0.5, 0.5], ["Se", "4i", 0.2472, 0, 0.7118], ["Se", "8j", 0.2323, 0.3382, 0.7114]], "relaxed_in": "r²SCAN+rVV10", "starting_structure": "a calculated one from the Alexandria database"}, "ground_state": {"method": "r²SCAN+rVV10", "program": "our DFT code", "energy_above_hull_meV_per_atom": 4, "magnetic_order_without_the_4f_moments_of_Dy": "antiferromagnetic", "kind_of_order_is_decided_in_this_method": false}, "notes_on_the_results": {"notes": ["In 10²¹ V/m², Vzz comes out as +3.47 (asymmetry 0.00) at Ce. That isn't given as a value, since the f shell may be partly filled, and this calculation can't be relied on for which of its orbitals are filled.", "In 10²¹ V/m², Vzz comes out as +2.0 (asymmetry 0.01) at Dy. That isn't given as a value, since the 4f electrons are frozen as a round shell, which leaves out their own gradient.", "The remaining notes are on the crystal's structure and ground state.", "The magnetic order is undecided, since the lowest states are too close to rank with confidence.", "The gap depends on the order: in r²SCAN+rVV10 and on the same k-points, another state, with a net moment of 2.0 μB per formula unit, has a gap that is 0.09 eV narrower.", "Beside the open 4f shell of trivalent Ce, the gap in r²SCAN+rVV10 usually opens at the 4f levels, and one of this size was typically a third of HSE06's in our tests."]}, "run_times": {"this_property": ["Our DFT code, r²SCAN+rVV10 single point with electric field gradients (12 atoms, 108 k-points, spin-polarised): 47 s on 16 vCPUs (AMD EPYC)."]}}